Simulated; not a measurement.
{"material": "amorphous Si₀.₉B₀.₁O₁.₁₉N₀.₅₁ on 4H-SiC", "family": "amorphous insulators on GaN and silicon carbide", "design": {"channel": "4H-SiC", "host": "Si", "guest": "B", "share": 0.1, "nitrogen": 0.3}, "what": "one periodic stack of amorphous Si₀.₉B₀.₁O₁.₁₉N₀.₅₁ and 4H-SiC(0001), with two interfaces", "formula": "B4C120H24N24O56Si157", "method": "Quenched from the melt with the learned potential PET-MAD, and partly relaxed in r²SCAN with the channel's inner planes held. The barriers use this stack's line-up, HSE06 edges for the channel, and dielectric-dependent PBE0 edges for the vibrating glass. The channel is two mirrored halves, whose backs are capped with hydrogen and face each other across a gap.", "check_against_measurements": {"summary": "Barriers for holes were compared with 18 photoemission values from three groups, mostly of simple oxides on GaN. A change of insulator within one group's values was 0.63 eV off, against 1.03 eV for predicting no change, but among the metal oxides alone it was hardly better than predicting no change. Barriers for electrons failed the same check (1.6 eV off, no better than no change), and oxynitrides, the interface's own dipole and the other properties are unchecked.", "properties": {"barrier for holes": {"bar": "missed, with an error in a change of 0.63 eV, where 0.5 was allowed and predicting no change gives 1.03", "least_change_taken_as_resolved": "0.65 eV"}}, "failed": {"barrier for electrons": "an error in a change of 1.63 eV, against a bar of 0.50 and 1.60 for predicting no change"}}, "known_limit": "Against 12 measured cases on GaN and SiC, ten of this method's conduction edges were within about 0.8 eV, as often high as low. MgO's was about 3 eV too low, and that of an oxide of Al and Ti 1.5 eV too high. So a change in the barrier for electrons between insulators was no better than predicting none.", "caveats": ["By our own rule, a cell is partly crystallised if its cations' strongest Bragg peak is over half a perfect crystal's. Glassy ones have 0.15 to 0.4 of it, and some lie between.", "The hybrid's gaps of these glasses can miss those of real films by about 2 eV either way. Silica's is 9.9 eV against a measured 8.9 (Afanas'ev and Stesmans, 2000), and MgO's barriers on GaN are 2.3 eV for holes and 0.1 for electrons, against a measured 1.2 and 2.8 (Supardan and colleagues, 2019)."], "against_photoemission": "This very pair wasn't compared. In the check's SiO₂ on 4H-SiC, the insulator's conduction edge over the channel's valence edge is 0.13 eV above one group's measured value, and the barrier for holes is 0.88 eV above one group's measured value. Nitrogen moves the valence edge, and this design may miss by another amount.", "quench_ps": 13.8, "partly_crystallised": false, "strongest_bragg_peak_of_the_cations": 0.282, "barriers_ev": {"electrons": 2.393, "holes": 1.691}, "r2scan_gap_at_one_k_point_ev": 2.399, "largest_force_left_ev_angstrom": 0.038, "structure_from_learned_potential": {"lattice_angstrom": [[9.228, 5.328, 0.0], [-9.228, 5.328, 0.0], [0.0, 0.0, 44.88]], "sites_fractional": [["Si", 0.0057, 0.507, 0.6108], ["Si", 0.1681, 0.8343, 0.6113], ["Si", 0.0057, 0.9971, 0.6164], ["Si", 0.1553, 0.3282, 0.6118], ["Si", 0.34, 0.6704, 0.6102], ["Si", 0.3343, 0.1692, 0.6094], ["Si", 0.494, 0.4999, 0.6105], ["Si", 0.6695, 0.8404, 0.6087], ["Si", 0.5026, 0.0058, 0.6104], ["Si", 0.6615, 0.3363, 0.6081], ["Si", 0.8254, 0.6637, 0.6112], ["Si", 0.8305, 0.1775, 0.6093], ["C", 0.171, 0.6713, 0.5963], ["C", 0.3331, 0.0014, 0.5972], ["C", 0.1638, 0.1646, 0.5985], ["C", 0.3261, 0.497, 0.597], ["C", 0.5022, 0.8388, 0.596], ["C", 0.4973, 0.3356, 0.5949], ["C", 0.6632, 0.6684, 0.5964], ["C", 0.8419, 0.0087, 0.5989], ["C", 0.6637, 0.1697, 0.5947], ["C", 0.8343, 0.5019, 0.5974], ["C", 0.998, 0.8327, 0.5989], ["C", 0.9993, 0.3387, 0.596], ["Si", 0.1674, 0.6675, 0.5545], ["Si", 0.3333, 0.9999, 0.5546], ["Si", 0.1652, 0.1658, 0.5553], ["Si", 0.3313, 0.4988, 0.5549], ["Si", 0.5, 0.8343, 0.5542], ["Si", 0.4992, 0.3335, 0.5537], ["Si", 0.6659, 0.6667, 0.5545], ["Si", 0.8366, 0.002, 0.5554], ["Si", 0.666, 0.1668, 0.5536], ["Si", 0.8339, 0.5005, 0.5546], ["Si", 0.9995, 0.8339, 0.5555], ["Si", 0.0004, 0.3348, 0.5542], ["C", 0.1667, 0.5, 0.5406], ["C", 0.3333, 0.8333, 0.5406], ["C", 0.1667, 1.0, 0.5406], ["C", 0.3333, 0.3333, 0.5406], ["C", 0.5, 0.6667, 0.5406], ["C", 0.5, 0.1667, 0.5406], ["C", 0.6667, 0.5, 0.5406], ["C", 0.8333, 0.8333, 0.5406], ["C", 0.6667, 1.0, 0.5406], ["C", 0.8333, 0.3333, 0.5406], ["C", 0.0, 0.6667, 0.5406], ["C", 0.0, 0.1667, 0.5406], ["Si", 0.1667, 0.5, 0.4984], ["Si", 0.3333, 0.8333, 0.4984], ["Si", 0.1667, 1.0, 0.4984], ["Si", 0.3333, 0.3333, 0.4984], ["Si", 0.5, 0.6667, 0.4984], ["Si", 0.5, 0.1667, 0.4984], ["Si", 0.6667, 0.5, 0.4984], ["Si", 0.8333, 0.8333, 0.4984], ["Si", 0.6667, 1.0, 0.4984], ["Si", 0.8333, 0.3333, 0.4984], ["Si", 0.0, 0.6667, 0.4984], ["Si", 0.0, 0.1667, 0.4984], ["C", 0.1667, 0.6667, 0.4844], ["C", 0.3333, 0.0, 0.4844], ["C", 0.1667, 0.1667, 0.4844], ["C", 0.3333, 0.5, 0.4844], ["C", 0.5, 0.8333, 0.4844], ["C", 0.5, 0.3333, 0.4844], ["C", 0.6667, 0.6667, 0.4844], ["C", 0.8333, 0.0, 0.4844], ["C", 0.6667, 0.1667, 0.4844], ["C", 0.8333, 0.5, 0.4844], ["C", 0.0, 0.8333, 0.4844], ["C", 0.0, 0.3333, 0.4844], ["Si", 0.1667, 0.6667, 0.4423], ["Si", 0.3333, 0.0, 0.4423], ["Si", 0.1667, 0.1667, 0.4423], ["Si", 0.3333, 0.5, 0.4423], ["Si", 0.5, 0.8333, 0.4423], ["Si", 0.5, 0.3333, 0.4423], ["Si", 0.6667, 0.6667, 0.4423], ["Si", 0.8333, 0.0, 0.4423], ["Si", 0.6667, 0.1667, 0.4423], ["Si", 0.8333, 0.5, 0.4423], ["Si", 0.0, 0.8333, 0.4423], ["Si", 0.0, 0.3333, 0.4423], ["C", 1.0, 0.5, 0.4284], ["C", 0.1667, 0.8333, 0.4284], ["C", 0.0, 0.0, 0.4284], ["C", 0.1667, 0.3333, 0.4284], ["C", 0.3333, 0.6667, 0.4284], ["C", 0.3333, 0.1667, 0.4284], ["C", 0.5, 0.5, 0.4284], ["C", 0.6667, 0.8333, 0.4284], ["C", 0.5, 1.0, 0.4284], ["C", 0.6667, 0.3333, 0.4284], ["C", 0.8333, 0.6667, 0.4284], ["C", 0.8333, 0.1667, 0.4284], ["Si", 1.0, 0.5, 0.3862], ["Si", 0.1667, 0.8333, 0.3862], ["Si", 0.0, 0.0, 0.3862], ["Si", 0.1667, 0.3333, 0.3862], ["Si", 0.3333, 0.6667, 0.3862], ["Si", 0.3333, 0.1667, 0.3862], ["Si", 0.5, 0.5, 0.3862], ["Si", 0.6667, 0.8333, 0.3862], ["Si", 0.5, 1.0, 0.3862], ["Si", 0.6667, 0.3333, 0.3862], ["Si", 0.8333, 0.6667, 0.3862], ["Si", 0.8333, 0.1667, 0.3862], ["C", 0.1667, 0.6667, 0.3722], ["C", 0.3333, 0.0, 0.3722], ["C", 0.1667, 0.1667, 0.3722], ["C", 0.3333, 0.5, 0.3722], ["C", 0.5, 0.8333, 0.3722], ["C", 0.5, 0.3333, 0.3722], ["C", 0.6667, 0.6667, 0.3722], ["C", 0.8333, 0.0, 0.3722], ["C", 0.6667, 0.1667, 0.3722], ["C", 0.8333, 0.5, 0.3722], ["C", 0.0, 0.8333, 0.3722], ["C", 0.0, 0.3333, 0.3722], ["H", 0.1667, 0.6667, 0.3483], ["H", 0.3333, 0.0, 0.3483], ["H", 0.1667, 0.1667, 0.3483], ["H", 0.3333, 0.5, 0.3483], ["H", 0.5, 0.8333, 0.3483], ["H", 0.5, 0.3333, 0.3483], ["H", 0.6667, 0.6667, 0.3483], ["H", 0.8333, 0.0, 0.3483], ["H", 0.6667, 0.1667, 0.3483], ["H", 0.8333, 0.5, 0.3483], ["H", 0.0, 0.8333, 0.3483], ["H", 0.0, 0.3333, 0.3483], ["Si", 0.0037, 0.4995, 0.0007], ["Si", 0.1595, 0.8247, 0.9991], ["Si", 0.0051, 0.0053, 0.0044], ["Si", 0.1664, 0.3323, 0.002], ["Si", 0.3337, 0.6653, 0.0012], ["Si", 0.3388, 0.1685, 0.9995], ["Si", 0.5022, 0.5071, 0.9993], ["Si", 0.6669, 0.8373, 0.9994], ["Si", 0.5017, 0.0006, 0.9986], ["Si", 0.6684, 0.3361, 0.0], ["Si", 0.8335, 0.6793, 0.0004], ["Si", 0.8304, 0.1652, 0.9992], ["C", 0.1682, 0.6662, 0.0143], ["C", 0.332, 0.9957, 0.012], ["C", 0.1709, 0.1699, 0.0158], ["C", 0.3331, 0.4993, 0.0146], ["C", 0.4999, 0.834, 0.0138], ["C", 0.5031, 0.3387, 0.0135], ["C", 0.6663, 0.6709, 0.0141], ["C", 0.8347, 0.0017, 0.0141], ["C", 0.6666, 0.1676, 0.014], ["C", 0.8372, 0.5077, 0.0122], ["C", 0.0024, 0.8368, 0.0155], ["C", 0.9977, 0.3309, 0.0136], ["Si", 0.1673, 0.6672, 0.0563], ["Si", 0.3332, 0.9989, 0.0552], ["Si", 0.1679, 0.1675, 0.0571], ["Si", 0.3335, 0.4996, 0.0565], ["Si", 0.4999, 0.8336, 0.056], ["Si", 0.5005, 0.3344, 0.0557], ["Si", 0.6664, 0.6673, 0.0562], ["Si", 0.833, 0.0002, 0.0564], ["Si", 0.6663, 0.1666, 0.0559], ["Si", 0.8338, 0.5017, 0.0555], ["Si", 0.0007, 0.8337, 0.057], ["Si", 0.999, 0.3325, 0.0562], ["C", 0.1667, 0.5, 0.07], ["C", 0.3333, 0.8333, 0.07], ["C", 0.1667, 1.0, 0.07], ["C", 0.3333, 0.3333, 0.07], ["C", 0.5, 0.6667, 0.07], ["C", 0.5, 0.1667, 0.07], ["C", 0.6667, 0.5, 0.07], ["C", 0.8333, 0.8333, 0.07], ["C", 0.6667, 1.0, 0.07], ["C", 0.8333, 0.3333, 0.07], ["C", 0.0, 0.6667, 0.07], ["C", 0.0, 0.1667, 0.07], ["Si", 0.1667, 0.5, 0.1122], ["Si", 0.3333, 0.8333, 0.1122], ["Si", 0.1667, 1.0, 0.1122], ["Si", 0.3333, 0.3333, 0.1122], ["Si", 0.5, 0.6667, 0.1122], ["Si", 0.5, 0.1667, 0.1122], ["Si", 0.6667, 0.5, 0.1122], ["Si", 0.8333, 0.8333, 0.1122], ["Si", 0.6667, 1.0, 0.1122], ["Si", 0.8333, 0.3333, 0.1122], ["Si", 0.0, 0.6667, 0.1122], ["Si", 0.0, 0.1667, 0.1122], ["C", 0.1667, 0.6667, 0.1263], ["C", 0.3333, 0.0, 0.1263], ["C", 0.1667, 0.1667, 0.1263], ["C", 0.3333, 0.5, 0.1263], ["C", 0.5, 0.8333, 0.1263], ["C", 0.5, 0.3333, 0.1263], ["C", 0.6667, 0.6667, 0.1263], ["C", 0.8333, 0.0, 0.1263], ["C", 0.6667, 0.1667, 0.1263], ["C", 0.8333, 0.5, 0.1263], ["C", 0.0, 0.8333, 0.1263], ["C", 0.0, 0.3333, 0.1263], ["Si", 0.1667, 0.6667, 0.1683], ["Si", 0.3333, 0.0, 0.1683], ["Si", 0.1667, 0.1667, 0.1683], ["Si", 0.3333, 0.5, 0.1683], ["Si", 0.5, 0.8333, 0.1683], ["Si", 0.5, 0.3333, 0.1683], ["Si", 0.6667, 0.6667, 0.1683], ["Si", 0.8333, 0.0, 0.1683], ["Si", 0.6667, 0.1667, 0.1683], ["Si", 0.8333, 0.5, 0.1683], ["Si", 0.0, 0.8333, 0.1683], ["Si", 0.0, 0.3333, 0.1683], ["C", 1.0, 0.5, 0.1822], ["C", 0.1667, 0.8333, 0.1822], ["C", 0.0, 0.0, 0.1822], ["C", 0.1667, 0.3333, 0.1822], ["C", 0.3333, 0.6667, 0.1822], ["C", 0.3333, 0.1667, 0.1822], ["C", 0.5, 0.5, 0.1822], ["C", 0.6667, 0.8333, 0.1822], ["C", 0.5, 1.0, 0.1822], ["C", 0.6667, 0.3333, 0.1822], ["C", 0.8333, 0.6667, 0.1822], ["C", 0.8333, 0.1667, 0.1822], ["Si", 1.0, 0.5, 0.2244], ["Si", 0.1667, 0.8333, 0.2244], ["Si", 0.0, 0.0, 0.2244], ["Si", 0.1667, 0.3333, 0.2244], ["Si", 0.3333, 0.6667, 0.2244], ["Si", 0.3333, 0.1667, 0.2244], ["Si", 0.5, 0.5, 0.2244], ["Si", 0.6667, 0.8333, 0.2244], ["Si", 0.5, 1.0, 0.2244], ["Si", 0.6667, 0.3333, 0.2244], ["Si", 0.8333, 0.6667, 0.2244], ["Si", 0.8333, 0.1667, 0.2244], ["C", 0.1667, 0.6667, 0.2385], ["C", 0.3333, 0.0, 0.2385], ["C", 0.1667, 0.1667, 0.2385], ["C", 0.3333, 0.5, 0.2385], ["C", 0.5, 0.8333, 0.2385], ["C", 0.5, 0.3333, 0.2385], ["C", 0.6667, 0.6667, 0.2385], ["C", 0.8333, 0.0, 0.2385], ["C", 0.6667, 0.1667, 0.2385], ["C", 0.8333, 0.5, 0.2385], ["C", 0.0, 0.8333, 0.2385], ["C", 0.0, 0.3333, 0.2385], ["H", 0.1667, 0.6667, 0.2623], ["H", 0.3333, 0.0, 0.2623], ["H", 0.1667, 0.1667, 0.2623], ["H", 0.3333, 0.5, 0.2623], ["H", 0.5, 0.8333, 0.2623], ["H", 0.5, 0.3333, 0.2623], ["H", 0.6667, 0.6667, 0.2623], ["H", 0.8333, 0.0, 0.2623], ["H", 0.6667, 0.1667, 0.2623], ["H", 0.8333, 0.5, 0.2623], ["H", 0.0, 0.8333, 0.2623], ["H", 0.0, 0.3333, 0.2623], ["N", 0.34, 0.6804, 0.6481], ["Si", 0.7175, 0.9044, 0.678], ["N", 0.1004, 0.7805, 0.9615], ["O", 0.0269, 0.8961, 0.9162], ["O", 0.1678, 0.6241, 0.7962], ["O", 0.5226, 0.8745, 0.7929], ["O", 0.1493, 0.5945, 0.8532], ["O", 0.6378, 0.3225, 0.645], ["N", 0.6603, 0.2309, 0.6972], ["O", 0.5745, 0.4089, 0.9186], ["O", 0.5946, 0.0338, 0.7455], ["N", 0.7963, 0.158, 0.86], ["N", 0.0368, 0.7341, 0.7617], ["Si", 0.526, 0.5246, 0.9243], ["O", 0.1017, 0.2553, 0.8512], ["Si", 0.7455, 0.284, 0.8735], ["O", 0.9733, 0.3678, 0.8202], ["O", 0.6718, 0.8574, 0.6441], ["Si", 0.5005, 0.5047, 0.7128], ["O", 0.8801, 0.8323, 0.7384], ["N", 0.4965, 0.5458, 0.9618], ["Si", 0.0256, 0.6147, 0.9418], ["O", 0.846, 0.6882, 0.8721], ["O", 0.5275, 0.0394, 0.6469], ["Si", 0.9568, 0.244, 0.669], ["Si", 0.0587, 0.0357, 0.8961], ["Si", 0.4176, 0.3291, 0.6629], ["O", 0.697, 0.8497, 0.8618], ["O", 0.8024, 0.6442, 0.6469], ["N", 0.3501, 0.5047, 0.9202], ["O", 0.3207, 0.8151, 0.7547], ["Si", 0.7544, 0.0015, 0.8808], ["Si", 0.5325, 0.3829, 0.8357], ["O", 0.3381, 0.1744, 0.6465], ["B", 0.572, 0.7828, 0.7844], ["O", 0.858, 0.2735, 0.7433], ["O", 0.3056, 0.1987, 0.7529], ["Si", 0.5919, 0.339, 0.7102], ["O", 0.0336, 0.0681, 0.7619], ["Si", 0.0904, 0.8708, 0.6762], ["N", 0.3315, 0.1701, 0.9625], ["Si", 0.2065, 0.186, 0.8448], ["O", 0.0264, 0.4966, 0.9645], ["Si", 0.1566, 0.181, 0.7393], ["O", 0.6838, 0.8316, 0.7634], ["O", 0.1122, 0.1313, 0.7043], ["Si", 0.0507, 0.5447, 0.8221], ["Si", 0.1907, 0.1757, 0.9524], ["N", 0.6339, 0.5662, 0.8418], ["Si", 0.1624, 0.6788, 0.7627], ["O", 0.8575, 0.5416, 0.9314], ["Si", 0.0175, 0.0339, 0.7967], ["O", 0.324, 0.6419, 0.9643], ["O", 0.0312, 0.0126, 0.9656], ["Si", 0.7949, 0.5459, 0.8489], ["O", 0.2529, 0.7033, 0.6952], ["O", 0.012, 0.3619, 0.6953], ["O", 0.374, 0.2975, 0.8524], ["O", 0.4291, 0.5954, 0.7008], ["B", 0.0098, 0.0569, 0.6827], ["O", 0.1181, 0.6458, 0.9112], ["O", 0.1796, 0.1277, 0.8111], ["O", 0.0989, 0.5381, 0.7416], ["Si", 0.6932, 0.6961, 0.8693], ["Si", 0.6869, 0.1991, 0.7345], ["N", 0.6683, 0.3537, 0.8492], ["Si", 0.0257, 0.3726, 0.7313], ["N", 0.6701, 0.5229, 0.7047], ["O", 0.6685, 0.864, 0.9633], ["N", 0.8188, 0.2191, 0.6465], ["N", 0.032, 0.979, 0.658], ["O", 0.0725, 0.3928, 0.8987], ["Si", 0.4524, 0.2287, 0.7708], ["N", 0.4778, 0.484, 0.6474], ["O", 0.9094, 0.03, 0.8921], ["Si", 0.915, 0.7041, 0.7908], ["O", 0.1564, 0.9275, 0.7112], ["Si", 0.7043, 0.378, 0.9297], ["O", 0.7415, 0.7774, 0.6901], ["N", 0.706, 0.2538, 0.9088], ["N", 0.1612, 0.1944, 0.9157], ["O", 0.9558, 0.8651, 0.8041], ["Si", 0.4644, 0.9506, 0.7696], ["B", 0.7684, 0.7702, 0.7581], ["Si", 0.9933, 0.8496, 0.9504], ["O", 0.1405, 0.3245, 0.7423], ["O", 0.1588, 0.3068, 0.9646], ["O", 0.1021, 0.288, 0.6478], ["Si", 0.7884, 0.6574, 0.6825], ["O", 0.4866, 0.5001, 0.7485], ["Si", 0.4102, 0.7194, 0.684], ["O", 0.6203, 0.6606, 0.9026], ["Si", 0.1885, 0.3627, 0.9138], ["O", 0.8123, 0.1432, 0.9625], ["N", 0.596, 0.2879, 0.7463], ["Si", 0.0656, 0.5314, 0.8842], ["Si", 0.6581, 0.1934, 0.6605], ["O", 0.6707, 0.3331, 0.9645], ["O", 0.5601, 0.8725, 0.6915], ["N", 0.7468, 0.644, 0.7755], ["Si", 0.564, 0.5361, 0.7815], ["O", 0.8371, 0.7363, 0.9652], ["N", 0.1719, 0.8213, 0.6499], ["Si", 0.9435, 0.2175, 0.8356], ["O", 0.6618, 0.9758, 0.9116], ["O", 0.5251, 0.0011, 0.9622], ["B", 0.3813, 0.5688, 0.9507], ["O", 0.8983, 0.4636, 0.8724], ["Si", 0.6674, 0.0037, 0.9471], ["Si", 0.0085, 0.7976, 0.7286], ["O", 0.5095, 0.6451, 0.7952], ["N", 0.8783, 0.068, 0.6835], ["O", 0.1469, 0.0446, 0.8666], ["N", 0.9582, 0.7129, 0.6943], ["N", 0.9213, 0.5984, 0.8194], ["O", 0.9151, 0.0904, 0.8119], ["N", 0.5018, 0.3666, 0.7975], ["Si", 0.1838, 0.6729, 0.6611], ["O", 0.0379, 0.5296, 0.6475], ["O", 0.4301, 0.073, 0.7837], ["N", 0.4227, 0.3207, 0.7001]]}, "structure_after_r2scan": {"lattice_angstrom": [[9.228, 5.328, 0.0], [-9.228, 5.328, 0.0], [0.0, 0.0, 44.88]], "sites_fractional": [["Si", 0.005, 0.5039, 0.6106], ["Si", 0.1679, 0.8314, 0.6112], ["Si", 0.005, 0.994, 0.6163], ["Si", 0.1548, 0.3249, 0.6116], ["Si", 0.3394, 0.6673, 0.6101], ["Si", 0.334, 0.1665, 0.6091], ["Si", 0.4928, 0.4964, 0.6106], ["Si", 0.6688, 0.8366, 0.6087], ["Si", 0.5025, 0.003, 0.6101], ["Si", 0.6614, 0.3336, 0.6082], ["Si", 0.8252, 0.6609, 0.6111], ["Si", 0.8301, 0.1741, 0.6092], ["C", 0.1706, 0.6687, 0.5962], ["C", 0.3328, 0.9989, 0.597], ["C", 0.1639, 0.1624, 0.5982], ["C", 0.3257, 0.4947, 0.5969], ["C", 0.5021, 0.8362, 0.596], ["C", 0.4976, 0.3333, 0.5948], ["C", 0.6631, 0.6657, 0.5964], ["C", 0.8406, 0.0056, 0.5988], ["C", 0.6638, 0.1676, 0.5946], ["C", 0.8338, 0.4994, 0.5973], ["C", 0.9978, 0.8297, 0.5988], ["C", 0.999, 0.336, 0.5959], ["Si", 0.1674, 0.667, 0.5545], ["Si", 0.3333, 0.9995, 0.5546], ["Si", 0.1652, 0.1654, 0.5553], ["Si", 0.3311, 0.4984, 0.5548], ["Si", 0.5, 0.8339, 0.5543], ["Si", 0.4994, 0.3333, 0.5538], ["Si", 0.6657, 0.666, 0.5546], ["Si", 0.8364, 0.0015, 0.5554], ["Si", 0.666, 0.1665, 0.5536], ["Si", 0.8338, 0.4999, 0.5547], ["Si", 0.9994, 0.8333, 0.5556], ["Si", 0.0004, 0.3344, 0.5543], ["C", 0.1667, 0.5, 0.5406], ["C", 0.3333, 0.8333, 0.5406], ["C", 0.1667, 1.0, 0.5406], ["C", 0.3333, 0.3333, 0.5406], ["C", 0.5, 0.6667, 0.5406], ["C", 0.5, 0.1667, 0.5406], ["C", 0.6667, 0.5, 0.5406], ["C", 0.8333, 0.8333, 0.5406], ["C", 0.6667, 1.0, 0.5406], ["C", 0.8333, 0.3333, 0.5406], ["C", 0.0, 0.6667, 0.5406], ["C", 0.0, 0.1667, 0.5406], ["Si", 0.1667, 0.5, 0.4984], ["Si", 0.3333, 0.8333, 0.4984], ["Si", 0.1667, 1.0, 0.4984], ["Si", 0.3333, 0.3333, 0.4984], ["Si", 0.5, 0.6667, 0.4984], ["Si", 0.5, 0.1667, 0.4984], ["Si", 0.6667, 0.5, 0.4984], ["Si", 0.8333, 0.8333, 0.4984], ["Si", 0.6667, 1.0, 0.4984], ["Si", 0.8333, 0.3333, 0.4984], ["Si", 0.0, 0.6667, 0.4984], ["Si", 0.0, 0.1667, 0.4984], ["C", 0.1667, 0.6667, 0.4844], ["C", 0.3333, 0.0, 0.4844], ["C", 0.1667, 0.1667, 0.4844], ["C", 0.3333, 0.5, 0.4844], ["C", 0.5, 0.8333, 0.4844], ["C", 0.5, 0.3333, 0.4844], ["C", 0.6667, 0.6667, 0.4844], ["C", 0.8333, 0.0, 0.4844], ["C", 0.6667, 0.1667, 0.4844], ["C", 0.8333, 0.5, 0.4844], ["C", 0.0, 0.8333, 0.4844], ["C", 0.0, 0.3333, 0.4844], ["Si", 0.1667, 0.6667, 0.4423], ["Si", 0.3333, 0.0, 0.4423], ["Si", 0.1667, 0.1667, 0.4423], ["Si", 0.3333, 0.5, 0.4423], ["Si", 0.5, 0.8333, 0.4423], ["Si", 0.5, 0.3333, 0.4423], ["Si", 0.6667, 0.6667, 0.4423], ["Si", 0.8333, 0.0, 0.4423], ["Si", 0.6667, 0.1667, 0.4423], ["Si", 0.8333, 0.5, 0.4423], ["Si", 0.0, 0.8333, 0.4423], ["Si", 0.0, 0.3333, 0.4423], ["C", 1.0, 0.5, 0.4284], ["C", 0.1667, 0.8333, 0.4284], ["C", 0.0, 0.0, 0.4284], ["C", 0.1667, 0.3333, 0.4284], ["C", 0.3333, 0.6667, 0.4284], ["C", 0.3333, 0.1667, 0.4284], ["C", 0.5, 0.5, 0.4284], ["C", 0.6667, 0.8333, 0.4284], ["C", 0.5, 1.0, 0.4284], ["C", 0.6667, 0.3333, 0.4284], ["C", 0.8333, 0.6667, 0.4284], ["C", 0.8333, 0.1667, 0.4284], ["Si", 1.0, 0.5, 0.3862], ["Si", 0.1667, 0.8333, 0.3862], ["Si", 0.0, 0.0, 0.3862], ["Si", 0.1667, 0.3333, 0.3862], ["Si", 0.3333, 0.6667, 0.3862], ["Si", 0.3333, 0.1667, 0.3862], ["Si", 0.5, 0.5, 0.3862], ["Si", 0.6667, 0.8333, 0.3862], ["Si", 0.5, 1.0, 0.3862], ["Si", 0.6667, 0.3333, 0.3862], ["Si", 0.8333, 0.6667, 0.3862], ["Si", 0.8333, 0.1667, 0.3862], ["C", 0.1667, 0.6667, 0.3722], ["C", 0.3333, 0.0, 0.3722], ["C", 0.1667, 0.1667, 0.3722], ["C", 0.3333, 0.5, 0.3722], ["C", 0.5, 0.8333, 0.3722], ["C", 0.5, 0.3333, 0.3722], ["C", 0.6667, 0.6667, 0.3722], ["C", 0.8333, 0.0, 0.3722], ["C", 0.6667, 0.1667, 0.3722], ["C", 0.8333, 0.5, 0.3722], ["C", 0.0, 0.8333, 0.3722], ["C", 0.0, 0.3333, 0.3722], ["H", 0.1667, 0.6667, 0.3483], ["H", 0.3333, 0.0, 0.3483], ["H", 0.1667, 0.1667, 0.3483], ["H", 0.3333, 0.5, 0.3483], ["H", 0.5, 0.8333, 0.3483], ["H", 0.5, 0.3333, 0.3483], ["H", 0.6667, 0.6667, 0.3483], ["H", 0.8333, 0.0, 0.3483], ["H", 0.6667, 0.1667, 0.3483], ["H", 0.8333, 0.5, 0.3483], ["H", 0.0, 0.8333, 0.3483], ["H", 0.0, 0.3333, 0.3483], ["Si", 0.0027, 0.4967, 0.0006], ["Si", 0.159, 0.8221, 0.9991], ["Si", 0.0036, 0.0026, 0.0044], ["Si", 0.165, 0.329, 0.002], ["Si", 0.3329, 0.6621, 0.0006], ["Si", 0.3377, 0.166, 0.9991], ["Si", 0.5016, 0.5044, 0.9991], ["Si", 0.6665, 0.835, 0.9993], ["Si", 0.5015, 0.9986, 0.9984], ["Si", 0.6676, 0.3337, 0.9999], ["Si", 0.8324, 0.6757, 0.0006], ["Si", 0.8298, 0.163, 0.9992], ["C", 0.1678, 0.6637, 0.0141], ["C", 0.3316, 0.9938, 0.0118], ["C", 0.1696, 0.1668, 0.0159], ["C", 0.3323, 0.4968, 0.0144], ["C", 0.4988, 0.8313, 0.0135], ["C", 0.5025, 0.3362, 0.0133], ["C", 0.6655, 0.6687, 0.0142], ["C", 0.8341, 0.9997, 0.0142], ["C", 0.666, 0.166, 0.0139], ["C", 0.8363, 0.5048, 0.0123], ["C", 0.0016, 0.8346, 0.0155], ["C", 0.997, 0.3287, 0.0138], ["Si", 0.1675, 0.6669, 0.0562], ["Si", 0.3331, 0.9984, 0.0551], ["Si", 0.1676, 0.1669, 0.057], ["Si", 0.3334, 0.4992, 0.0563], ["Si", 0.4995, 0.8329, 0.0557], ["Si", 0.5003, 0.3341, 0.0555], ["Si", 0.6662, 0.6669, 0.0561], ["Si", 0.833, 0.9999, 0.0563], ["Si", 0.6662, 0.1662, 0.0558], ["Si", 0.8337, 0.5012, 0.0555], ["Si", 0.0006, 0.8334, 0.0569], ["Si", 0.9987, 0.3319, 0.0561], ["C", 0.1667, 0.5, 0.07], ["C", 0.3333, 0.8333, 0.07], ["C", 0.1667, 1.0, 0.07], ["C", 0.3333, 0.3333, 0.07], ["C", 0.5, 0.6667, 0.07], ["C", 0.5, 0.1667, 0.07], ["C", 0.6667, 0.5, 0.07], ["C", 0.8333, 0.8333, 0.07], ["C", 0.6667, 1.0, 0.07], ["C", 0.8333, 0.3333, 0.07], ["C", 0.0, 0.6667, 0.07], ["C", 0.0, 0.1667, 0.07], ["Si", 0.1667, 0.5, 0.1122], ["Si", 0.3333, 0.8333, 0.1122], ["Si", 0.1667, 1.0, 0.1122], ["Si", 0.3333, 0.3333, 0.1122], ["Si", 0.5, 0.6667, 0.1122], ["Si", 0.5, 0.1667, 0.1122], ["Si", 0.6667, 0.5, 0.1122], ["Si", 0.8333, 0.8333, 0.1122], ["Si", 0.6667, 1.0, 0.1122], ["Si", 0.8333, 0.3333, 0.1122], ["Si", 0.0, 0.6667, 0.1122], ["Si", 0.0, 0.1667, 0.1122], ["C", 0.1667, 0.6667, 0.1263], ["C", 0.3333, 0.0, 0.1263], ["C", 0.1667, 0.1667, 0.1263], ["C", 0.3333, 0.5, 0.1263], ["C", 0.5, 0.8333, 0.1263], ["C", 0.5, 0.3333, 0.1263], ["C", 0.6667, 0.6667, 0.1263], ["C", 0.8333, 0.0, 0.1263], ["C", 0.6667, 0.1667, 0.1263], ["C", 0.8333, 0.5, 0.1263], ["C", 0.0, 0.8333, 0.1263], ["C", 0.0, 0.3333, 0.1263], ["Si", 0.1667, 0.6667, 0.1683], ["Si", 0.3333, 0.0, 0.1683], ["Si", 0.1667, 0.1667, 0.1683], ["Si", 0.3333, 0.5, 0.1683], ["Si", 0.5, 0.8333, 0.1683], ["Si", 0.5, 0.3333, 0.1683], ["Si", 0.6667, 0.6667, 0.1683], ["Si", 0.8333, 0.0, 0.1683], ["Si", 0.6667, 0.1667, 0.1683], ["Si", 0.8333, 0.5, 0.1683], ["Si", 0.0, 0.8333, 0.1683], ["Si", 0.0, 0.3333, 0.1683], ["C", 1.0, 0.5, 0.1822], ["C", 0.1667, 0.8333, 0.1822], ["C", 0.0, 0.0, 0.1822], ["C", 0.1667, 0.3333, 0.1822], ["C", 0.3333, 0.6667, 0.1822], ["C", 0.3333, 0.1667, 0.1822], ["C", 0.5, 0.5, 0.1822], ["C", 0.6667, 0.8333, 0.1822], ["C", 0.5, 1.0, 0.1822], ["C", 0.6667, 0.3333, 0.1822], ["C", 0.8333, 0.6667, 0.1822], ["C", 0.8333, 0.1667, 0.1822], ["Si", 1.0, 0.5, 0.2244], ["Si", 0.1667, 0.8333, 0.2244], ["Si", 0.0, 0.0, 0.2244], ["Si", 0.1667, 0.3333, 0.2244], ["Si", 0.3333, 0.6667, 0.2244], ["Si", 0.3333, 0.1667, 0.2244], ["Si", 0.5, 0.5, 0.2244], ["Si", 0.6667, 0.8333, 0.2244], ["Si", 0.5, 1.0, 0.2244], ["Si", 0.6667, 0.3333, 0.2244], ["Si", 0.8333, 0.6667, 0.2244], ["Si", 0.8333, 0.1667, 0.2244], ["C", 0.1667, 0.6667, 0.2385], ["C", 0.3333, 0.0, 0.2385], ["C", 0.1667, 0.1667, 0.2385], ["C", 0.3333, 0.5, 0.2385], ["C", 0.5, 0.8333, 0.2385], ["C", 0.5, 0.3333, 0.2385], ["C", 0.6667, 0.6667, 0.2385], ["C", 0.8333, 0.0, 0.2385], ["C", 0.6667, 0.1667, 0.2385], ["C", 0.8333, 0.5, 0.2385], ["C", 0.0, 0.8333, 0.2385], ["C", 0.0, 0.3333, 0.2385], ["H", 0.1667, 0.6667, 0.2623], ["H", 0.3333, 0.0, 0.2623], ["H", 0.1667, 0.1667, 0.2623], ["H", 0.3333, 0.5, 0.2623], ["H", 0.5, 0.8333, 0.2623], ["H", 0.5, 0.3333, 0.2623], ["H", 0.6667, 0.6667, 0.2623], ["H", 0.8333, 0.0, 0.2623], ["H", 0.6667, 0.1667, 0.2623], ["H", 0.8333, 0.5, 0.2623], ["H", 0.0, 0.8333, 0.2623], ["H", 0.0, 0.3333, 0.2623], ["N", 0.3379, 0.6745, 0.6479], ["Si", 0.715, 0.8942, 0.678], ["N", 0.0974, 0.7745, 0.9616], ["O", 0.0249, 0.8877, 0.9164], ["O", 0.1675, 0.6133, 0.7959], ["O", 0.5236, 0.865, 0.7926], ["O", 0.1498, 0.5897, 0.853], ["O", 0.6363, 0.3158, 0.645], ["N", 0.6583, 0.2213, 0.6969], ["O", 0.573, 0.4005, 0.918], ["O", 0.5921, 0.0222, 0.7447], ["N", 0.7987, 0.1506, 0.8602], ["N", 0.0378, 0.7249, 0.7615], ["Si", 0.5264, 0.5175, 0.9242], ["O", 0.106, 0.2463, 0.8518], ["Si", 0.7467, 0.2764, 0.8737], ["O", 0.9778, 0.3585, 0.8205], ["O", 0.6708, 0.8469, 0.6441], ["Si", 0.4993, 0.4955, 0.7126], ["O", 0.8809, 0.8223, 0.7384], ["N", 0.4962, 0.541, 0.9614], ["Si", 0.0244, 0.6097, 0.9418], ["O", 0.8464, 0.6816, 0.8714], ["O", 0.5277, 0.0333, 0.6465], ["Si", 0.9551, 0.2357, 0.6688], ["Si", 0.0583, 0.0257, 0.8959], ["Si", 0.4147, 0.3225, 0.6628], ["O", 0.6922, 0.8394, 0.8616], ["O", 0.8014, 0.6394, 0.6468], ["N", 0.3495, 0.4941, 0.9197], ["O", 0.3213, 0.8025, 0.7543], ["Si", 0.7534, 0.9919, 0.8805], ["Si", 0.5333, 0.3724, 0.8356], ["O", 0.3372, 0.1693, 0.6461], ["B", 0.5714, 0.7719, 0.784], ["O", 0.8555, 0.262, 0.743], ["O", 0.305, 0.1899, 0.7528], ["Si", 0.5896, 0.3286, 0.7099], ["O", 0.0338, 0.0563, 0.7625], ["Si", 0.0903, 0.8649, 0.676], ["N", 0.3291, 0.1659, 0.9622], ["Si", 0.2087, 0.1742, 0.8451], ["O", 0.0242, 0.4916, 0.9645], ["Si", 0.1541, 0.1704, 0.7398], ["O", 0.6816, 0.819, 0.7627], ["O", 0.1067, 0.1212, 0.705], ["Si", 0.0512, 0.5351, 0.822], ["Si", 0.1885, 0.1725, 0.9522], ["N", 0.6324, 0.5552, 0.842], ["Si", 0.1621, 0.668, 0.7625], ["O", 0.8567, 0.5368, 0.931], ["Si", 0.019, 0.0225, 0.7974], ["O", 0.3231, 0.636, 0.9636], ["O", 0.0294, 0.0075, 0.9654], ["Si", 0.7954, 0.5365, 0.8489], ["O", 0.25, 0.6936, 0.6951], ["O", 0.0124, 0.3527, 0.6953], ["O", 0.3756, 0.2854, 0.8525], ["O", 0.4249, 0.5841, 0.7008], ["B", 0.0065, 0.0479, 0.683], ["O", 0.1171, 0.6397, 0.9112], ["O", 0.1818, 0.1156, 0.8115], ["O", 0.0961, 0.5275, 0.7413], ["Si", 0.6923, 0.6871, 0.8689], ["Si", 0.6844, 0.1879, 0.7341], ["N", 0.6688, 0.3441, 0.8492], ["Si", 0.0237, 0.3616, 0.7314], ["N", 0.6686, 0.5128, 0.7041], ["O", 0.6684, 0.8614, 0.9632], ["N", 0.8188, 0.2144, 0.6464], ["N", 0.0319, 0.9739, 0.6579], ["O", 0.0718, 0.3875, 0.8978], ["Si", 0.4509, 0.2175, 0.7706], ["N", 0.4735, 0.477, 0.6474], ["O", 0.9085, 0.0165, 0.8906], ["Si", 0.9153, 0.6934, 0.7906], ["O", 0.157, 0.9198, 0.7111], ["Si", 0.7041, 0.3723, 0.9295], ["O", 0.7411, 0.7688, 0.6903], ["N", 0.7083, 0.2479, 0.909], ["N", 0.1568, 0.1864, 0.9154], ["O", 0.9561, 0.8536, 0.8043], ["Si", 0.4638, 0.9394, 0.7692], ["B", 0.7681, 0.759, 0.7579], ["Si", 0.9912, 0.8439, 0.9506], ["O", 0.1374, 0.3134, 0.743], ["O", 0.1551, 0.2998, 0.9651], ["O", 0.0998, 0.2813, 0.6475], ["Si", 0.7878, 0.6489, 0.6826], ["O", 0.488, 0.4911, 0.7483], ["Si", 0.4068, 0.7086, 0.6838], ["O", 0.6216, 0.6531, 0.9025], ["Si", 0.1901, 0.3557, 0.911], ["O", 0.8118, 0.1403, 0.9626], ["N", 0.5929, 0.2756, 0.7458], ["Si", 0.0658, 0.5275, 0.8839], ["Si", 0.6577, 0.1868, 0.6602], ["O", 0.6693, 0.331, 0.9644], ["O", 0.5569, 0.861, 0.6913], ["N", 0.7472, 0.6335, 0.7753], ["Si", 0.5642, 0.5256, 0.7813], ["O", 0.8351, 0.7309, 0.9651], ["N", 0.1722, 0.8163, 0.6499], ["Si", 0.9467, 0.2085, 0.8363], ["O", 0.6643, 0.9709, 0.9115], ["O", 0.5253, 0.9983, 0.9619], ["B", 0.3799, 0.5619, 0.9502], ["O", 0.8982, 0.4573, 0.8722], ["Si", 0.668, 0.0012, 0.947], ["Si", 0.0095, 0.7888, 0.7284], ["O", 0.5093, 0.6346, 0.7951], ["N", 0.8749, 0.0587, 0.6831], ["O", 0.1489, 0.0333, 0.8669], ["N", 0.9584, 0.7053, 0.694], ["N", 0.9206, 0.5866, 0.8191], ["O", 0.9185, 0.0801, 0.813], ["N", 0.502, 0.3559, 0.7973], ["Si", 0.1821, 0.6671, 0.6611], ["O", 0.0368, 0.5248, 0.6473], ["O", 0.4291, 0.0614, 0.7834], ["N", 0.4215, 0.3121, 0.6998]]}, "definitions": "The barrier for holes is the channel's valence edge less the insulator's, and that for electrons is the insulator's conduction edge less the channel's. By our own rule, the glass's valence edge passes over one filled level for every 20 anions, which in oxides usually puts it 0.2 to 0.7 eV under the highest, and with nitrogen can put it further. Its conduction edge passes over up to as many empty levels that are spread over fewer than ten atoms.", "run_times": ["r²SCAN and HSE06 on the channel's crystal (8 atoms): 8 s on 16 vCPUs (Intel Xeon).", "melt, quench and vibrations of the glass with PET-MAD, 6 runs (121 atoms): 959 to 3,407 s each on 4 vCPUs (AMD EPYC, Intel Xeon).", "r²SCAN relaxation of the glass in the DFT code, 6 runs (121 atoms): 164 to 285 s each on 16 vCPUs (AMD EPYC, Intel Xeon).", "levels of the glass in the DFT code, once with HSE06 and twice with dielectric-dependent PBE0, 6 runs (121 atoms): 162 to 346 s each on 16 vCPUs (AMD EPYC, Intel Xeon).", "melt and quench of the insulator on the channel with PET-MAD, 10 runs (289 atoms): 600 to 1,843 s each on 16 vCPUs (Intel Xeon).", "r²SCAN relaxation of the stack in the DFT code, 10 runs (385 atoms): 162 to 666 s each on 16 vCPUs (AMD EPYC, Intel Xeon)."]}